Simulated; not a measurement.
{"formula": "Rb3Ti3O(PO4)3(P2O7)", "space_group": "Pca2_1", "property": "formation and cohesive energy", "units": {"formation energy": "eV per atom", "cohesive energy": "eV per atom"}, "notes": ["These energies are for 0 K, without zero-point motion, and without spin–orbit coupling unless their method names it.", "The starting structure is a measured one from the Crystallography Open Database, with 124 atoms in the primitive cell.", "A method without structure_from relaxed the crystal itself. Its time sums all of its runs on this crystal, with any search of magnetic orders. A method with structure_from starts from that ground state, whose runs its time leaves out, and so does one with relaxed_again_from, which then relaxes the crystal by its own method. Runs on elements and free atoms, which many crystals share, are mostly left out too. Machines differ, so like runs' times can differ severalfold. K-points are counted before symmetry."], "calculated": {"the local density approximation": [{"method": "LDA", "program": "our DFT code", "notes": ["Its PAW files were made for PBE, and in tests two programs' LDA formation energies typically differed by 0.01 eV per atom, and by 0.02 in oxides."], "values": {"formation energy": -2.867}, "vCPU_hours": 2.7, "longest_run": "Our DFT code, LDA single point (124 atoms, 30 k-points): 2.8 min on 16 vCPUs (Intel Xeon)", "notes_on_the_results": {"notes": ["Its formation energy is from bcc Rb (space group Im-3m), ω-Ti (space group P6/mmm; LDA puts this form 24 meV per atom lower than hcp Ti), black P (space group Cmce; measured enthalpies usually start from red P or else from white P, which lies higher) and O₂ molecules."]}}], "GGAs": [{"method": "BLYP", "program": "our DFT code", "values": {"formation energy": -2.572}, "vCPU_hours": 2.5, "longest_run": "Our DFT code, BLYP single point with band energies (124 atoms, 6 k-points, bands at 24 k-points): 3.1 min on 16 vCPUs (Intel Xeon)"}, {"method": "PBE", "program": "VASP 6.6.1", "values": {"formation energy": -2.532}}, {"method": "PBE", "program": "our DFT code", "values": {"formation energy": -2.526}, "vCPU_hours": 2.0, "longest_run": "Our DFT code, PBE single point with band energies (124 atoms, 6 k-points, bands at 24 k-points): 96 s on 16 vCPUs (AMD EPYC)"}, {"method": "PBEsol", "program": "our DFT code", "values": {"formation energy": -2.61}, "vCPU_hours": 2.9, "longest_run": "Our DFT code, PBEsol single point (124 atoms, 6 k-points, spin-polarised): 3.3 min on 16 vCPUs (Intel Xeon)", "notes_on_the_results": {"notes": ["Its formation energy is from bcc Rb (space group Im-3m), ω-Ti (space group P6/mmm; PBEsol puts this form 14 meV per atom lower than hcp Ti), black P (space group Cmce; measured enthalpies usually start from red P or else from white P, which lies higher) and O₂ molecules."]}}, {"method": "PBEsol", "program": "VASP 6.6.1", "values": {"formation energy": -2.618}, "notes_on_the_results": {"notes": ["Its formation energy is from bcc Rb (space group Im-3m), ω-Ti (space group P6/mmm; PBEsol puts this form 14 meV per atom lower than hcp Ti), black P (space group Cmce; measured enthalpies usually start from red P or else from white P, which lies higher) and O₂ molecules."]}}, {"method": "revPBE", "program": "our DFT code", "values": {"formation energy": -2.381}, "vCPU_hours": 2.9, "longest_run": "Our DFT code, revPBE single point with band energies (124 atoms, 6 k-points, bands at 25 k-points): 3.4 min on 16 vCPUs (Intel Xeon)"}, {"method": "RPBE", "program": "our DFT code", "values": {"formation energy": -2.372}, "vCPU_hours": 3.4, "longest_run": "Our DFT code, RPBE relaxation (124 atoms, 6 k-points, 7 steps): 2.7 min on 16 vCPUs (Intel Xeon)"}], "GGAs with dispersion forces": [{"method": "optB86b-vdW", "program": "VASP 6.6.1", "values": {"formation energy": -2.664}, "notes_on_the_results": {"notes": ["Its formation energy is from bcc Rb (space group Im-3m), ω-Ti (space group P6/mmm; optB86b-vdW puts this form 11 meV per atom lower than hcp Ti), black P (space group Cmce; measured enthalpies usually start from red P or else from white P, which lies higher) and O₂ molecules."]}}, {"method": "optB88-vdW", "program": "VASP 6.6.1", "values": {"formation energy": -2.715}}, {"method": "PBE+D3", "program": "our DFT code", "values": {"formation energy": -2.562}, "vCPU_hours": 2.1, "longest_run": "Our DFT code, PBE+D3 single point (124 atoms, 6 k-points, spin-polarised): 1.8 min on 16 vCPUs (AMD EPYC)", "notes_on_the_results": {"notes": ["Its formation energy is from bcc Rb (space group Im-3m), ω-Ti (space group P6/mmm; PBE+D3 puts this form 15 meV per atom lower than hcp Ti), black P (space group Cmce; measured enthalpies usually start from red P or else from white P, which lies higher) and O₂ molecules."]}}, {"method": "rev-vdW-DF2", "program": "VASP 6.6.1", "values": {"formation energy": -2.648}, "notes_on_the_results": {"notes": ["Its formation energy is from bcc Rb (space group Im-3m), ω-Ti (space group P6/mmm; rev-vdW-DF2 puts this form 11 meV per atom lower than hcp Ti), black P (space group Cmce; measured enthalpies usually start from red P or else from white P, which lies higher) and O₂ molecules."]}}, {"method": "revPBE+D3", "program": "our DFT code", "values": {"formation energy": -2.451}, "vCPU_hours": 2.1, "longest_run": "Our DFT code, revPBE+D3 single point with band energies (124 atoms, 6 k-points, bands at 24 k-points): 92 s on 16 vCPUs (AMD EPYC)", "notes_on_the_results": {"notes": ["Its formation energy is from bcc Rb (space group Im-3m), ω-Ti (space group P6/mmm; revPBE+D3 puts this form 19 meV per atom lower than hcp Ti), black P (space group Cmce; measured enthalpies usually start from red P or else from white P, which lies higher) and O₂ molecules."]}}, {"method": "rVV10", "program": "VASP 6.6.1", "values": {"formation energy": -2.639}}, {"method": "vdW-DF-cx", "program": "VASP 6.6.1", "values": {"formation energy": -2.62}, "notes_on_the_results": {"notes": ["Its formation energy is from bcc Rb (space group Im-3m), ω-Ti (space group P6/mmm; vdW-DF-cx puts this form 14 meV per atom lower than hcp Ti), black P (space group Cmce; measured enthalpies usually start from red P or else from white P, which lies higher) and O₂ molecules."]}}, {"method": "vdW-DF3-opt2", "program": "VASP 6.6.1", "values": {"formation energy": -2.681}, "notes_on_the_results": {"notes": ["Its formation energy is from bcc Rb (space group Im-3m), ω-Ti (space group P6/mmm; vdW-DF3-opt2 puts this form 12 meV per atom lower than hcp Ti), black P (space group Cmce; measured enthalpies usually start from red P or else from white P, which lies higher) and O₂ molecules."]}}], "meta-GGAs": [{"method": "LAK", "program": "VASP 6.6.1", "values": {"formation energy": -2.79}, "notes_on_the_results": {"notes": ["Its formation energy is from bcc Rb (space group Im-3m), ω-Ti (space group P6/mmm, ferrimagnetic in LAK, unlike the real metal; LAK puts this form 16 meV per atom lower than hcp Ti), black P (space group Cmce; measured enthalpies usually start from red P or else from white P, which lies higher) and O₂ molecules."]}}, {"method": "MS2", "program": "VASP 6.6.1", "values": {"formation energy": -2.625}}, {"method": "r²SCAN", "program": "our DFT code", "values": {"formation energy": -2.758, "cohesive energy": 5.66}, "vCPU_hours": 3.0, "longest_run": "Our DFT code, r²SCAN single point (124 atoms, 30 k-points): 2.9 min on 16 vCPUs (Intel Xeon)", "notes_on_the_results": {"notes": ["Its formation energy is from bcc Rb (space group Im-3m), ω-Ti (space group P6/mmm, lower in r²SCAN than its usual form), black P (space group Cmce; measured enthalpies usually start from red P or else from white P, which lies higher) and O₂ molecules."]}}, {"method": "r²SCAN", "program": "VASP 6.6.1", "values": {"formation energy": -2.765, "cohesive energy": 5.65}, "notes_on_the_results": {"notes": ["Its formation energy is from bcc Rb (space group Im-3m), ω-Ti (space group P6/mmm, lower in r²SCAN than its usual form), black P (space group Cmce; measured enthalpies usually start from red P or else from white P, which lies higher) and O₂ molecules."]}}, {"method": "r²SCAN+D3", "program": "our DFT code", "values": {"formation energy": -2.78}, "vCPU_hours": 1.9, "longest_run": "Our DFT code, r²SCAN+D3 single point (124 atoms, 30 k-points): 98 s on 16 vCPUs (AMD EPYC)", "notes_on_the_results": {"notes": ["Its formation energy is from bcc Rb (space group Im-3m), ω-Ti (space group P6/mmm; r²SCAN+D3 puts this form 22 meV per atom lower than hcp Ti), black P (space group Cmce; measured enthalpies usually start from red P or else from white P, which lies higher) and O₂ molecules."]}}, {"method": "r²SCAN+D4", "program": "our DFT code", "values": {"formation energy": -2.79}, "vCPU_hours": 2.2, "longest_run": "Our DFT code, r²SCAN+D4 single point with band energies (124 atoms, 6 k-points, bands at 11 k-points): 2.1 min on 16 vCPUs (Intel Xeon)", "notes_on_the_results": {"notes": ["Its formation energy is from bcc Rb (space group Im-3m), ω-Ti (space group P6/mmm; r²SCAN+D4 puts this form 18 meV per atom lower than hcp Ti), black P (space group Cmce; measured enthalpies usually start from red P or else from white P, which lies higher) and O₂ molecules."]}}, {"method": "r²SCAN+rVV10", "program": "our DFT code", "values": {"formation energy": -2.8, "cohesive energy": 5.77}, "vCPU_hours": 2.8, "longest_run": "Our DFT code, r²SCAN+rVV10 single point (124 atoms, 30 k-points): 3.2 min on 16 vCPUs (Intel Xeon)", "notes_on_the_results": {"notes": ["Its formation energy is from bcc Rb (space group Im-3m), ω-Ti (space group P6/mmm, lower in r²SCAN+rVV10 than its usual form), black P (space group Cmce; measured enthalpies usually start from red P or else from white P, which lies higher) and O₂ molecules."]}}], "hybrid functionals": [{"method": "B3LYP", "program": "our DFT code", "values": {}, "vCPU_hours": 8.1, "longest_run": "Our DFT code, B3LYP relaxation (124 atoms, 3 k-points, 9 steps): 5.4 min on 32 vCPUs (AMD EPYC)"}, {"method": "HSE06", "program": "our DFT code", "values": {"formation energy": -2.661}, "vCPU_hours": 7.2, "longest_run": "Our DFT code, HSE06 relaxation (124 atoms, 3 k-points, 7 steps): 3.6 min on 32 vCPUs (AMD EPYC)", "notes_on_the_results": {"notes": ["Its formation energy is from bcc Rb (space group Im-3m), ω-Ti (space group P6/mmm, ferrimagnetic in the lowest state that our search found in HSE06, unlike the real metal; HSE06 puts this form 38 meV per atom lower than hcp Ti), black P (space group Cmce; measured enthalpies usually start from red P or else from white P, which lies higher) and O₂ molecules."]}}, {"method": "HSE06+D3", "program": "our DFT code", "values": {"formation energy": -2.696}, "vCPU_hours": 7.3, "longest_run": "Our DFT code, HSE06+D3 relaxation (124 atoms, 3 k-points, 7 steps): 3.8 min on 32 vCPUs (AMD EPYC)", "notes_on_the_results": {"notes": ["Its formation energy is from bcc Rb (space group Im-3m), ω-Ti (space group P6/mmm, ferrimagnetic in the lowest state that our search found in HSE06+D3, unlike the real metal; HSE06+D3 puts this form 37 meV per atom lower than hcp Ti), black P (space group Cmce; measured enthalpies usually start from red P or else from white P, which lies higher) and O₂ molecules."]}}, {"method": "HSEsol", "program": "our DFT code", "values": {"formation energy": -2.742}, "vCPU_hours": 429, "longest_run": "Our DFT code, HSEsol single point with band energies, unfinished (124 atoms, 4 k-points, bands at 1 k-point): 10 h on 32 vCPUs (AMD EPYC)", "notes_on_the_results": {"notes": ["Its formation energy is from bcc Rb (space group Im-3m), ω-Ti (space group P6/mmm, ferrimagnetic in the lowest state that our search found in HSEsol, unlike the real metal; HSEsol puts this form 27 meV per atom lower than hcp Ti), black P (space group Cmce; measured enthalpies usually start from red P or else from white P, which lies higher) and O₂ molecules."]}}, {"method": "PBE0", "program": "our DFT code", "values": {}, "vCPU_hours": 6.6, "longest_run": "Our DFT code, PBE0 single point with band energies (124 atoms, 4 k-points, bands at 1 k-point): 3.4 min on 32 vCPUs (AMD EPYC)", "notes_on_the_results": {"notes": ["Its formation energy is from bcc Rb (space group Im-3m), ω-Ti (space group P6/mmm; PBE0 puts this form 12 meV per atom lower than hcp Ti), black P (space group Cmce; measured enthalpies usually start from red P or else from white P, which lies higher) and O₂ molecules."]}}, {"method": "r²SCAN0", "program": "our DFT code", "values": {}, "vCPU_hours": 7.1, "longest_run": "Our DFT code, r²SCAN0 relaxation (124 atoms, 3 k-points, 6 steps): 3.5 min on 32 vCPUs (AMD EPYC)", "notes_on_the_results": {"notes": ["Its formation energy is from bcc Rb (space group Im-3m), ω-Ti (space group P6/mmm; r²SCAN0 puts this form 25 meV per atom lower than hcp Ti), black P (space group Cmce; measured enthalpies usually start from red P or else from white P, which lies higher) and O₂ molecules."]}}, {"method": "r²SCANh", "program": "our DFT code", "values": {}, "vCPU_hours": 6.5, "longest_run": "Our DFT code, r²SCANh single point with band energies (124 atoms, 4 k-points, bands at 1 k-point): 3.4 min on 32 vCPUs (AMD EPYC)"}]}, "without_a_value": [{"methods": ["SCAN in VASP"], "why": "Our set-up doesn't run it."}, {"methods": ["HSE06 in VASP"], "why": "It gave no result. The cell is over our size limit for HSE06 in VASP, which counts its volume, electrons and k-points."}, {"methods": ["AM05 in VASP", "BEEF-vdW in VASP", "revTPSS in VASP"], "why": "It gave no result. It was stopped before it finished."}, {"methods": ["vdW-DF2 in VASP"], "why": "It gave no result. The electrons did not reach self-consistency."}, {"methods": ["r²SCAN in ABINIT"], "why": "It gave no result. Our own script stopped one of ABINIT's runs in the first step of its SCF, because its log had been silent for 30 minutes. It may only have been slow. That is listed as an error, though the stop was ours."}, {"methods": ["r²SCAN-L in VASP"], "why": "Our set-up doesn't run it."}, {"methods": ["OFR2 in VASP"], "why": "Our set-up doesn't run it."}], "notes_on_the_results": {"notes_on_several_methods": [{"methods": ["BLYP", "PBE", "revPBE", "RPBE", "optB88-vdW", "rVV10", "MS2", "B3LYP", "r²SCANh"], "note": "Its formation energy is from bcc Rb (space group Im-3m), hcp Ti (space group P6_3/mmc), black P (space group Cmce; measured enthalpies usually start from red P or else from white P, which lies higher) and O₂ molecules."}]}}